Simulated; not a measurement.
{"formula": "Na3AuS2", "space_group": "R-3c", "property": "spin–orbit splittings at the band edges", "method": {"name": "r²SCAN with spin–orbit coupling", "program": "dft", "known_error": "In our tests on 11 semiconductors with no atom heavier than tellurium, r²SCAN's split-off energies were typically 5% under the measured ones (in Carrier and Wei, arXiv:cond-mat/0403409), while its gaps are usually too narrow, and its spin splittings have had only one test against measurement (Sakano et al., arXiv:1205.3005)."}, "notes": ["The bands, and so the gap, were made self-consistent with spin–orbit coupling, with no atom moved.", "The crystal has an inversion, which with time reversal keeps every level twofold, so no band's spins are split.", "Coordinates of k are in the reciprocal axes of the conventional cell.", "The remaining notes are on the crystal's structure and ground state.", "The gap in r²SCAN is typically 20 to 30% too narrow, by our tests."], "structure": {"cell": {"a": 7.591, "c": 16.68}, "sites": [["Na", "18e", 0.2837, 0, 0.25], ["Au", "6b", 0, 0, 0], ["S", "12c", 0, 0, 0.1384]], "relaxed_in": "r²SCAN", "starting_structure": "a measured one from the Crystallography Open Database"}, "values": {"r²SCAN_gap_without_the_coupling_eV": 2.85, "r²SCAN_gap_with_the_coupling_eV": 2.82, "valence_top_at": "zone-boundary point k = (0, 0.5, 1)", "conduction_bottom_at": "near k = (0.04, 0.04, 0)", "valence_spin_splitting_meV": 0, "valence_spin_splitting_coefficient_α_eV_Å": 0, "conduction_spin_splitting_meV": 0, "conduction_spin_splitting_coefficient_α_eV_Å": 0}, "ground_state": {"method": "r²SCAN", "program": "dft", "energy_above_hull_meV_per_atom": 0, "magnetic_order": "none"}, "notes_on_the_results": {"notes": ["Without the coupling, the valence edge at the zone-boundary point k = (0, 0.5, 1) has three levels within 309 meV. With it, the second pair of levels there lies 203 meV lower than the first, and the third 361 meV lower. The closest fit to one threefold level has a split-off energy of 157 meV. That doesn't count as a value, since levels so far apart may be unrelated, and fit by chance.", "Without the coupling, the conduction edge isn't a threefold level that lies clear of the other bands, so it gets no split-off energy."]}, "run_times": {"this_property": ["r²SCAN+SOC single point with band energies (12 atoms, 50 k-points, with a search for the band edges over many further k-points): 10 s on 16 vCPUs (AMD EPYC)."]}}